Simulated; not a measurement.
{"material": "amorphous Hf₀.₇Ga₀.₃O₁.₃₅N₀.₃₄ on 4H-SiC", "family": "amorphous insulators on GaN and silicon carbide", "design": {"channel": "4H-SiC", "host": "Hf", "guest": "Ga", "share": 0.3, "nitrogen": 0.2}, "what": "one cell of amorphous Hf₀.₇Ga₀.₃O₁.₃₅N₀.₃₄", "formula": "Ga12Hf28N14O53", "method": "Quenched from the melt with the learned potential PET-MAD, which also gave the vibrations, and relaxed with its cell in r²SCAN (our DFT code). The gap with vibrations is from one snapshot, so its difference from the gap at rest is noisy. A gap is at Γ. It passes over one filled level for every 20 anions, and up to as many empty ones that are spread over fewer than ten atoms. The optical permittivity is from r²SCAN in VASP.", "check_against_measurements": {"summary": "Barriers for holes were compared with 18 photoemission values from three groups, mostly of simple oxides on GaN. A change of insulator within one group's values was 0.63 eV off, against 1.03 eV for predicting no change, but among the metal oxides alone it was hardly better than predicting no change. Barriers for electrons failed the same check (1.6 eV off, no better than no change), and oxynitrides, the interface's own dipole and the other properties are unchecked.", "properties": {"barrier for holes": {"bar": "missed, with an error in a change of 0.63 eV, where 0.5 was allowed and predicting no change gives 1.03", "least_change_taken_as_resolved": "0.65 eV"}}, "failed": {"barrier for electrons": "an error in a change of 1.63 eV, against a bar of 0.50 and 1.60 for predicting no change"}}, "known_limit": "Against 12 measured cases on GaN and SiC, ten of this method's conduction edges were within about 0.8 eV, as often high as low. MgO's was about 3 eV too low, and that of an oxide of Al and Ti 1.5 eV too high. So a change in the barrier for electrons between insulators was no better than predicting none.", "caveats": ["By our own rule, a cell is partly crystallised if its cations' strongest Bragg peak is over half a perfect crystal's. Glassy ones have 0.15 to 0.4 of it, and some lie between.", "The hybrid's gaps of these glasses can miss those of real films by about 2 eV either way. Silica's is 9.9 eV against a measured 8.9 (Afanas'ev and Stesmans, 2000), and MgO's barriers on GaN are 2.3 eV for holes and 0.1 for electrons, against a measured 1.2 and 2.8 (Supardan and colleagues, 2019)."], "quench_ps": 14.7, "partly_crystallised": false, "density_g_cm3": 8.327, "optical_permittivity_zz": 4.427, "gap_ev": {"r2scan": 3.558, "hse06": 4.452, "dielectric_dependent_pbe0": 4.985, "dielectric_dependent_pbe0_with_vibrations": 4.79}, "cations": {"Ga": {"anions_around": 4.25, "median_bond_angstrom": 1.922}, "Hf": {"anions_around": 6.143, "median_bond_angstrom": 2.115}}, "largest_force_left_ev_angstrom": 0.041, "structure_from_learned_potential": {"lattice_angstrom": [[11.109, 0.0, 0.0], [0.0, 11.109, 0.0], [0.0, 0.0, 11.109]], "sites_fractional": [["O", 0.3546, 0.3777, 0.2101], ["Hf", 0.3544, 0.9849, 0.8517], ["O", 0.0105, 0.194, 0.9264], ["O", 0.8272, 0.67, 0.5556], ["Ga", 0.175, 0.8879, 0.393], ["Ga", 0.1847, 0.1944, 0.9832], ["Ga", 0.1343, 0.5752, 0.6969], ["Hf", 0.2107, 0.3378, 0.5249], ["Hf", 0.2715, 0.5105, 0.9098], ["Hf", 0.6658, 0.1887, 0.9664], ["N", 0.1148, 0.3061, 0.3698], ["O", 0.0117, 0.831, 0.3679], ["O", 0.8396, 0.1799, 0.4786], ["O", 0.8097, 0.31, 0.9748], ["O", 0.6156, 0.1646, 0.4872], ["O", 0.3814, 0.3044, 0.4502], ["O", 0.8592, 0.4113, 0.5271], ["Hf", 0.8255, 0.4921, 0.9469], ["O", 0.1875, 0.5195, 0.0701], ["O", 0.8872, 0.9479, 0.0442], ["O", 0.489, 0.8975, 0.7589], ["O", 0.4343, 0.6754, 0.6499], ["O", 0.0765, 0.2645, 0.6284], ["Hf", 0.921, 0.2537, 0.1215], ["O", 0.5351, 0.2629, 0.6758], ["N", 0.8445, 0.3293, 0.2731], ["O", 0.9394, 0.4647, 0.1007], ["O", 0.544, 0.3309, 0.0015], ["O", 0.646, 0.4819, 0.6338], ["N", 0.9861, 0.0397, 0.6924], ["O", 0.5437, 0.0932, 0.0725], ["O", 0.6713, 0.7183, 0.7576], ["Hf", 0.7007, 0.2098, 0.3183], ["Hf", 0.5415, 0.5798, 0.753], ["Hf", 0.4867, 0.4074, 0.3425], ["Hf", 0.1491, 0.1343, 0.2687], ["O", 0.7477, 0.1561, 0.1314], ["N", 0.2997, 0.7782, 0.4319], ["O", 0.5279, 0.2326, 0.2646], ["Hf", 0.9773, 0.3112, 0.7705], ["O", 0.7023, 0.6183, 0.3661], ["Hf", 0.1614, 0.0747, 0.654], ["Hf", 0.3865, 0.2622, 0.7974], ["O", 0.6562, 0.4983, 0.8836], ["N", 0.0387, 0.7141, 0.6884], ["O", 0.6493, 0.3741, 0.4249], ["O", 0.1717, 0.5614, 0.2947], ["Hf", 0.6334, 0.9617, 0.1542], ["Ga", 0.3221, 0.9544, 0.1485], ["N", 0.7358, 0.5979, 0.082], ["Hf", 0.4262, 0.237, 0.1113], ["Hf", 0.0499, 0.6, 0.1627], ["Ga", 0.2539, 0.6118, 0.4365], ["N", 0.9812, 0.1031, 0.2218], ["O", 0.6779, 0.0266, 0.3188], ["Hf", 0.8465, 0.7577, 0.3925], ["Hf", 0.4647, 0.7403, 0.3254], ["O", 0.3058, 0.2094, 0.6325], ["Hf", 0.9461, 0.0067, 0.8737], ["O", 0.555, 0.8108, 0.4651], ["O", 0.2262, 0.6614, 0.8265], ["Hf", 0.7008, 0.2982, 0.5991], ["Hf", 0.3963, 0.8388, 0.5996], ["O", 0.7039, 0.0006, 0.6522], ["N", 0.2379, 0.1301, 0.8302], ["O", 0.8125, 0.9145, 0.4778], ["Hf", 0.6662, 0.8996, 0.808], ["Ga", 0.9417, 0.3124, 0.4166], ["O", 0.9236, 0.6071, 0.2991], ["O", 0.7476, 0.0568, 0.881], ["Ga", 0.7432, 0.5334, 0.5083], ["O", 0.4157, 0.5679, 0.3847], ["N", 0.472, 0.8907, 0.2117], ["O", 0.3522, 0.874, 0.9963], ["Hf", 0.8177, 0.7734, 0.0292], ["Ga", 0.142, 0.8065, 0.7821], ["Hf", 0.8714, 0.6791, 0.7361], ["Ga", 0.1919, 0.403, 0.2257], ["Ga", 0.484, 0.7714, 0.0333], ["Hf", 0.9876, 0.9196, 0.1985], ["O", 0.0934, 0.9131, 0.8989], ["O", 0.4504, 0.0116, 0.5362], ["N", 0.6394, 0.8454, 0.9984], ["O", 0.1675, 0.0483, 0.4599], ["Ga", 0.8637, 0.0412, 0.582], ["O", 0.7968, 0.8315, 0.2222], ["N", 0.203, 0.5134, 0.5589], ["Hf", 0.7806, 0.5072, 0.2381], ["N", 0.2541, 0.9125, 0.698], ["N", 0.2806, 0.1208, 0.1178], ["O", 0.8155, 0.2522, 0.7265], ["O", 0.4541, 0.6229, 0.9337], ["Ga", 0.4538, 0.1807, 0.5453], ["O", 0.4029, 0.4477, 0.7876], ["O", 0.9022, 0.654, 0.9204], ["O", 0.3091, 0.3202, 0.9652], ["O", 0.4874, 0.6547, 0.1586], ["Hf", 0.5686, 0.5204, 0.0469], ["O", 0.4812, 0.1235, 0.863], ["O", 0.1122, 0.283, 0.1295], ["Hf", 0.6303, 0.9752, 0.487], ["O", 0.8979, 0.4814, 0.775], ["O", 0.8477, 0.8494, 0.8269], ["O", 0.6068, 0.4442, 0.2074], ["O", 0.1346, 0.4366, 0.8079], ["O", 0.0019, 0.7565, 0.1063], ["N", 0.1746, 0.9384, 0.2308]]}, "structure_after_r2scan": {"lattice_angstrom": [[10.945, -0.041, -0.04], [-0.041, 11.111, -0.11], [-0.04, -0.11, 11.281]], "sites_fractional": [["O", 0.3468, 0.3717, 0.2197], ["Hf", 0.3531, 0.9826, 0.8518], ["O", 0.0147, 0.1953, 0.9301], ["O", 0.8246, 0.6727, 0.5536], ["Ga", 0.1755, 0.8888, 0.3927], ["Ga", 0.1871, 0.194, 0.9809], ["Ga", 0.1328, 0.5758, 0.6924], ["Hf", 0.2152, 0.3376, 0.5352], ["Hf", 0.272, 0.5166, 0.904], ["Hf", 0.6621, 0.1833, 0.9683], ["N", 0.1167, 0.3004, 0.3827], ["O", 0.012, 0.8298, 0.3669], ["O", 0.8412, 0.1825, 0.4797], ["O", 0.807, 0.3062, 0.9746], ["O", 0.6162, 0.1674, 0.4867], ["O", 0.386, 0.3087, 0.4583], ["O", 0.8617, 0.4167, 0.528], ["Hf", 0.8232, 0.4878, 0.9446], ["O", 0.1913, 0.5497, 0.0549], ["O", 0.8908, 0.9445, 0.0431], ["O", 0.4886, 0.8964, 0.759], ["O", 0.437, 0.6744, 0.6449], ["O", 0.0795, 0.2612, 0.6321], ["Hf", 0.9204, 0.2546, 0.1216], ["O", 0.5421, 0.2615, 0.6799], ["N", 0.8485, 0.3314, 0.2743], ["O", 0.9384, 0.4629, 0.0974], ["O", 0.5403, 0.3271, 0.9993], ["O", 0.6477, 0.484, 0.6323], ["N", 0.9873, 0.0394, 0.6976], ["O", 0.5385, 0.0919, 0.0759], ["O", 0.6709, 0.717, 0.7582], ["Hf", 0.7027, 0.2098, 0.3184], ["Hf", 0.54, 0.5775, 0.7501], ["Hf", 0.4874, 0.4072, 0.3442], ["Hf", 0.1484, 0.1339, 0.2686], ["O", 0.7458, 0.1562, 0.1332], ["N", 0.3, 0.778, 0.4303], ["O", 0.5271, 0.2335, 0.266], ["Hf", 0.9831, 0.3082, 0.7731], ["O", 0.6961, 0.6185, 0.3641], ["Hf", 0.1636, 0.0728, 0.6523], ["Hf", 0.3935, 0.2612, 0.8021], ["O", 0.6522, 0.4964, 0.8828], ["N", 0.0347, 0.7136, 0.6877], ["O", 0.6531, 0.3768, 0.4231], ["O", 0.1675, 0.5571, 0.293], ["Hf", 0.631, 0.9619, 0.156], ["Ga", 0.3193, 0.9541, 0.1455], ["N", 0.7351, 0.595, 0.0818], ["Hf", 0.4239, 0.2398, 0.1138], ["Hf", 0.0525, 0.5978, 0.156], ["Ga", 0.2521, 0.6125, 0.4357], ["N", 0.9803, 0.1032, 0.2197], ["O", 0.677, 0.0277, 0.3189], ["Hf", 0.8453, 0.7581, 0.3932], ["Hf", 0.4654, 0.7397, 0.324], ["O", 0.3106, 0.2087, 0.6371], ["Hf", 0.9485, 0.0032, 0.8758], ["O", 0.5569, 0.8137, 0.4615], ["O", 0.2303, 0.6623, 0.8147], ["Hf", 0.7058, 0.3007, 0.5987], ["Hf", 0.3988, 0.8383, 0.5991], ["O", 0.7051, 0.9973, 0.6516], ["N", 0.2423, 0.1315, 0.8292], ["O", 0.8158, 0.9193, 0.4746], ["Hf", 0.6678, 0.8995, 0.8076], ["Ga", 0.9425, 0.3155, 0.4197], ["O", 0.9212, 0.6106, 0.2956], ["O", 0.7514, 0.0553, 0.8823], ["Ga", 0.7405, 0.5345, 0.504], ["O", 0.4139, 0.5684, 0.3804], ["N", 0.4689, 0.8901, 0.2121], ["O", 0.3505, 0.8748, 0.9945], ["Hf", 0.8161, 0.7703, 0.029], ["Ga", 0.1422, 0.8064, 0.7794], ["Hf", 0.867, 0.6722, 0.7354], ["Ga", 0.1849, 0.3946, 0.2542], ["Ga", 0.4814, 0.771, 0.0314], ["Hf", 0.9827, 0.9181, 0.2004], ["O", 0.1018, 0.9152, 0.8977], ["O", 0.4509, 0.0119, 0.5382], ["N", 0.6379, 0.8456, 0.9969], ["O", 0.1663, 0.0464, 0.4643], ["Ga", 0.8652, 0.0442, 0.5855], ["O", 0.7937, 0.8327, 0.2222], ["N", 0.2019, 0.5144, 0.5554], ["Hf", 0.7792, 0.5082, 0.2375], ["N", 0.2544, 0.9113, 0.696], ["N", 0.2774, 0.1204, 0.1131], ["O", 0.8202, 0.2495, 0.7217], ["O", 0.4519, 0.6227, 0.9307], ["Ga", 0.4565, 0.1818, 0.5499], ["O", 0.4034, 0.4454, 0.7825], ["O", 0.897, 0.6518, 0.9184], ["O", 0.3059, 0.3245, 0.966], ["O", 0.4839, 0.6561, 0.1543], ["Hf", 0.5654, 0.5208, 0.0461], ["O", 0.4882, 0.1208, 0.8648], ["O", 0.1102, 0.2895, 0.1428], ["Hf", 0.6324, 0.9784, 0.4853], ["O", 0.8969, 0.4768, 0.7763], ["O", 0.8501, 0.8473, 0.8256], ["O", 0.6005, 0.445, 0.2043], ["O", 0.1341, 0.4371, 0.8008], ["O", 0.0001, 0.7547, 0.1077], ["N", 0.1744, 0.9414, 0.2342]]}, "run_times": ["r²SCAN and HSE06 on the channel's crystal in our DFT code (8 atoms): 8 s on 16 vCPUs (Intel Xeon).", "melt, quench and vibrations of the glass with PET-MAD, 6 runs (107 atoms): 1,908 to 2,082 s each on 4 vCPUs (AMD EPYC).", "r²SCAN relaxation of the glass in our DFT code, 6 runs (107 atoms): 168 to 627 s each on 16 vCPUs (AMD EPYC, Intel Xeon).", "levels of the glass in our DFT code, once with HSE06 and twice with dielectric-dependent PBE0, 6 runs (107 atoms): 485 to 1,202 s each on 16 vCPUs (AMD EPYC, Intel Xeon).", "melt and quench of the insulator on the channel with PET-MAD, 10 runs (278 atoms): 1,210 to 4,407 s each on 16 vCPUs (AMD EPYC).", "r²SCAN relaxation of the stack in our DFT code, 10 runs (374 atoms): 203 to 678 s each on 16 vCPUs (AMD EPYC, Intel Xeon)."]}